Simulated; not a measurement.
{"formula": "LaRhZnGe2", "space_group": "I-4m2", "property": "band gap", "method": {"name": "HSE06, without phonons or spin–orbit coupling", "program": "dft", "known_error": "In our tests HSE06 closed several narrow gaps, of up to 0.3 eV, and an optical one of 0.75 eV. A zero can also be false where the real crystal has a lower symmetry."}, "structure": {"cell": {"a": 4.21, "c": 10.697}, "sites": [["La", "2a", 0, 0, 0], ["Rh", "2c", 0, 0.5, 0.25], ["Zn", "2d", 0, 0.5, 0.75], ["Ge", "4e", 0, 0, 0.3787]], "relaxed_in": "r²SCAN", "starting_structure": "a calculated one from the Alexandria database"}, "values": {"band_gap_eV": 0.0}, "ground_state": {"method": "r²SCAN", "program": "dft", "energy_above_hull_meV_per_atom": 38, "band_gap_eV": 0.0, "magnetic_order": "none"}, "run_times": {"this_property": ["HSE06 single point with band energies (5 atoms, 147 k-points, bands at 7 k-points): 20 s on 16 vCPUs (AMD EPYC)."]}}